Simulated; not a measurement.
{"formula": "BaYPt2", "space_group": "P4/mmm", "property": "orbital make-up of the electronic states", "method": {"name": "r²SCAN, with Löwdin's projections of the states", "program": "our DFT code", "known_error": "In our tests on 61 crystals, our DFT code and VASP agreed within 0.05 eV on a centre and 1 point on a share nine times in ten, but another choice of orbitals often changes a share by 10 to 60% of itself, and typically moves a centre by 0.1 eV, or by 0.3 for an early metal's d and 0.7 for a metal's p."}, "notes": ["Our DFT code projects the states on free atoms' orbitals, made orthogonal by Löwdin's method, and our own script averages over energy, so counts and shares are approximate.", "A shell's centre is the mean energy of the middle 80% of its filled states, over all its element's atoms, and its marks are the means around their 10% and 90% points. Its count includes its share of the bonds, so a formally empty shell has one too.", "Energies are from the Fermi level, and states are counted down to −12 eV, or −17 for Ba 5p and Y 4d. A shell may have gaps between its marks, so its centre is a mean and needn't be a level. Weight in a distant band can pull a mark far out, and the centre too.", "Densities of states are of both spins, and are converged to about 5%, except beside narrow peaks and in dips. Those at the Fermi level are averaged over about 0.1 eV, so beside a steep edge they take in its tail.", "The rest of the states lies in shells that aren't named, such as most elements' outer s, or in no orbital, as between the atoms. Most metals' empty p shells aren't projected on, so their neighbours' counts and shares take in part of that weight.", "The empty d shell of Ba is projected on for the shares, and not for the counts.", "The d shells of Ba and Y are wide enough to take in part of the neighbours' states, so their weight in the filled states and at the Fermi level can be too high.", "These states are calculated without spin–orbit coupling, which would split Ba 5p and Pt 5d."], "structure": {"cell": {"a": 3.605, "c": 7.506}, "sites": [["Ba", "1a", 0, 0, 0], ["Y", "1b", 0, 0, 0.5], ["Pt", "2h", 0.5, 0.5, 0.2996]], "relaxed_in": "r²SCAN", "starting_structure": "a calculated one from the Alexandria database"}, "values": {"filled_shells": {"Ba 5p": {"electrons_per_atom": 5.9, "centre_eV": -13.94, "lower_mark_eV": -14.6, "upper_mark_eV": -13.3}, "Y 4d": {"electrons_per_atom": 2.0, "centre_eV": -3.25, "lower_mark_eV": -4.7, "upper_mark_eV": -0.6}, "Pt 5d": {"electrons_per_atom": 9.2, "centre_eV": -3.05, "lower_mark_eV": -4.1, "upper_mark_eV": -2.0}}, "states_at_the_fermi_level_per_eV_per_atom": 0.44, "mean_states_per_eV_per_atom_in_ranges_from_the_fermi_level": {"−1.5 to 0 eV": 0.28, "−0.3 to 0 eV": 0.38, "0 to 0.3 eV": 0.51, "0 to 1.5 eV": 0.64}, "shares_at_the_fermi_level_percent": {"Y 4d": 31, "Ba 5d": 29, "Pt 5d": 14, "the rest": 25}, "states_at_the_fermi_level_per_eV_per_atom_of_its_element": {"Ba 5d": 0.51, "Y 4d": 0.55, "Pt 5d": 0.12}}, "ground_state": {"method": "r²SCAN", "program": "our DFT code", "energy_above_hull_meV_per_atom": 74, "magnetic_order": "none"}, "notes_on_the_results": {"notes": ["Within 1.5 eV of the Fermi level the density of states, per eV and atom and averaged over about 0.1 eV, is highest (0.90) at the lower end of that range. Within 1.5 eV of the Fermi level it is lowest (0.077) at −1.00 eV."]}, "run_times": {"this_property": ["Our DFT code, r²SCAN single point with density of states, 2 runs (4 atoms, 500 k-points, 2,916-point k-mesh for the density of states): 16 to 18 s each on 4 vCPUs (AMD EPYC).", "Of these, the runs added for the analysis of the shells (methods run: r²SCAN) used 72 vCPU-seconds.", "Of these, the runs added for the analysis of the Fermi level (methods run: r²SCAN) used 64 vCPU-seconds.", "A calculation may also rest on runs that weren't added for it."]}}